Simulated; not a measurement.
{"formula": "Nb3Fe", "space_group": "Pm-3n", "property": "magnetocrystalline anisotropy and orbital moments", "method": {"name": "r²SCAN with spin–orbit coupling, by second variation with a local stand-in for r²SCAN's exchange–correlation kernel in the spins' response", "program": "dft", "known_error": "We haven't tested its orbital moments against measurements."}, "notes": ["In the calculated order, spins are opposed in half of the Fe–Fe pairs at 4.42 Å and in all at 5.10 Å. The real crystal's pattern can be another.", "Orbital moments are means over a site's atoms, within atomic spheres, in second variation, and positive where parallel to the atom's spin.", "The finest k-mesh has 125 points, with 149 empty bands and a smearing of 0.1 eV.", "The remaining notes are on the crystal's structure and ground state.", "r²SCAN puts the magnetic metals Cr, Fe and Co too low in energy beside many of their compounds, so one that has been made can seem unstable, most of all where that element is among its competing phases.", "r²SCAN can give a metal moments that are too large, or that the real one lacks, and can choose the wrong order."], "structure": {"cell": {"a": 5.101}, "sites": [["Nb", "6c", 0.25, 0, 0.5], ["Fe", "2a", 0, 0, 0]], "relaxed_in": "r²SCAN", "starting_structure": "a calculated one from the Alexandria database"}, "values": {"anisotropy_constant_MJ_per_m3": null, "orbital_moments_μB": {"spins along a": {"Fe": 0.05}}}, "ground_state": {"method": "r²SCAN", "program": "dft", "energy_above_hull_meV_per_atom": 43, "magnetic_order": "antiferromagnetic"}, "notes_on_the_results": {"notes": ["Spin–orbit coupling is added to the collinear state by second variation. In r²SCAN the spin moments within atomic spheres are Fe ±2.51 μB.", "The crystal and its order are cubic, so to second order in the coupling no direction is favoured. The fourth-order constant that is left isn't calculated. In a metal it is usually some hundredths of a MJ/m³, but can be much more where an atom has a large orbital moment."]}, "run_times": {"this_property": ["r²SCAN single point with force-theorem magnetic anisotropy (16 atoms, 5×5×5 k-mesh, spin-polarised): 90 s on 4 vCPUs (AMD EPYC)."]}}